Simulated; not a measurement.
{"formula": "FeP2O7", "space_group": "P-1", "property": "effective masses", "method": {"name": "r²SCAN+U without spin–orbit coupling or phonons, as the bare bands' conductivity masses, averaged over each edge's carriers at 300 K", "program": "The DFT code and BoltzTraP2 26.3.1"}, "notes": ["A carrier's mass is the harmonic mean over directions.", "The distance to the next band is the least at one k-point, among the states within 0.1 eV of the edge.", "The moments are held in their order, which a real crystal may have lost at 300 K. Another order, even of nearly the same energy, can halve or double a heavy mass.", "Values are capped at 50 mₑ. A heavier mass is only rough, and the interpolation's noise can make it far too light.", "These masses can depend strongly on the U, and with the same U two codes differed by a quarter in one of our tests. Real carriers in such a crystal may hop as small polarons, which are left out.", "The remaining notes are on the crystal's structure and ground state.", "In our tests on oxides, the gap in r²SCAN with a U missed measured ones by 0.5 eV on average, and was about as often too wide as too narrow.", "r²SCAN+U can choose the wrong magnetic order, or give one to a crystal that really has none."], "caution": "Some of these results are doubtful; see the notes after them.", "values": {"electron_mass_mₑ": "over 50", "electron_masses_by_direction_mₑ": {"at 22° from [111]": 39, "at 3° from [10−1]": "over 50", "at 17° from [1−11]": "over 50"}, "electron_density_of_states_mass_mₑ": 19, "effective_density_of_conduction_states_at_300_K_per_cm3": 2e+21, "distance_to_the_next_conduction_band_of_its_spin_eV": 0.04, "hole_mass_mₑ": 6.1, "hole_masses_by_direction_mₑ": {"at 2° from a": 2.8, "at 3° from the normal to the ab plane": 7.9, "normal to the ac plane": "over 50"}, "hole_density_of_states_mass_mₑ": 7.4, "effective_density_of_valence_states_at_300_K_per_cm3": 5.1e+20, "distance_to_the_next_valence_band_of_its_spin_eV": 0.15}, "structure": {"cell": {"a": 6.33, "b": 6.556, "c": 6.862, "alpha": 91.84, "beta": 114.86, "gamma": 91.74}, "sites": [["Fe", "2i", 0.1075, 0.3496, 0.2111], ["P", "2i", 0.0875, 0.8473, 0.2866], ["P", "2i", 0.3352, 0.6185, 0.6669], ["O", "2i", 0.0561, 0.6654, 0.13], ["O", "2i", 0.1436, 0.0507, 0.2213], ["O", "2i", 0.1385, 0.1258, 0.6816], ["O", "2i", 0.2038, 0.6696, 0.7998], ["O", "2i", 0.2347, 0.4261, 0.5197], ["O", "2i", 0.3003, 0.8002, 0.5031], ["O", "2i", 0.4069, 0.3826, 0.1982]], "relaxed_in": "r²SCAN+U (U = 2.5 eV on Fe)", "starting_structure": "a calculated one from the Alexandria database"}, "ground_state": {"method": "r²SCAN+U", "program": "dft", "energy_above_hull_meV_per_atom": 120, "magnetic_order": "antiferromagnetic"}, "notes_on_the_results": {"notes": ["Electrons: 39.0 mₑ at 22° from [111], 65 at 3° from [10−1] and 970 at 17° from [1−11], with a harmonic mean of 71. Their density-of-states mass, with all bands and valleys, is 18.7 mₑ. At the edge's own wavevector, the next band of its spin lies 0.11 eV higher. Among the states within 0.1 eV of the edge, that vertical distance falls to about 0.04 eV.", "Holes: 2.76 mₑ at 2° from a, 7.86 at 3° from the normal to the ab plane and 410 normal to the ac plane, with a harmonic mean of 6.10. Their density-of-states mass, with all bands and valleys, is 7.44 mₑ. At the edge's own wavevector, the next band of its spin lies 0.26 eV lower. Among the states within 0.1 eV of the edge, that vertical distance falls to about 0.15 eV.", "The gap of these bands, 0.79 eV, is well under HSE06's, 1.96, but HSE06 can overstate the gaps of such compounds, so either may be the nearer.", "The magnetic cell is twice as large as the crystal's primitive cell. That folds the bands, so the next band can be the same one, brought from another wavevector.", "The remaining notes are on the crystal's structure and ground state.", "Another structure of this formula, one from the Materials Project in space group P2_1/c, lies 23 meV per atom below the crystal."], "on_the_method": {"known_error": "We have no test on magnets or on bands as narrow as its electrons' and holes', whose masses depend strongly on the functional and the U, and whose real carriers often hop as small polarons."}}, "run_times": {"this_property": ["r²SCAN+U single point with band energies, 4 runs (40 atoms, 90 k-points, spin-polarised): from 54 s (bands at 62 k-points) to 2.6 min (bands at 320 k-points) on 16 vCPUs (AMD EPYC), summing to 8.2 min.", "BoltzTraP2, band interpolation and Boltzmann transport (40 atoms, 12 bands, 323 irreducible k-points): 3 s on 4 vCPUs (AMD EPYC).", "Together these used 2.2 vCPU-hours."]}}